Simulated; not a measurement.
{"formula": "Pd12Sn3As", "space_group": "P4/mmm", "property": "plasma frequency and Fermi velocity", "method": {"name": "r²SCAN", "program": "The DFT code and BoltzTraP2 26.3.1", "known_error": "In our tests on 28 metals, its plasma frequencies missed the measured ones by 13% in the median and were mostly too high, most of all in the magnets Fe and FeSn, at 1.7 and 2.6 times the measured."}, "notes": ["BoltzTraP2 interpolated the bands from 546 irreducible k-points. The sums over the Fermi surface are at 300 K, without spin–orbit coupling. The plasma frequency is Drude's, unscreened. All electrons are taken to have one mean free path λ, which isn't calculated. Correlations that make electrons heavier are left out."], "structure": {"cell": {"a": 3.988, "c": 15.89}, "sites": [["Pd", "1a", 0, 0, 0], ["Pd", "1b", 0, 0, 0.5], ["Pd", "2g", 0, 0, 0.2538], ["Pd", "4i", 0, 0.5, 0.1266], ["Pd", "4i", 0, 0.5, 0.3794], ["Sn", "1c", 0.5, 0.5, 0], ["Sn", "2h", 0.5, 0.5, 0.2515], ["As", "1d", 0.5, 0.5, 0.5]], "relaxed_in": "r²SCAN", "starting_structure": "a calculated one from the Alexandria database"}, "values": {"plasma_frequency_eV": 2.29, "rms_fermi_velocity_1e5_m_per_s": 3.86, "resistivity_times_mean_free_path_1e-16_ohm_m2": 37.8, "lowest_plasma_frequency_eV": 1.65, "highest_plasma_frequency_eV": 2.55, "resistivity_times_mean_free_path_along_best_axis_1e-16_ohm_m2": 29.8, "resistivity_times_mean_free_path_along_worst_axis_1e-16_ohm_m2": 81.7}, "ground_state": {"method": "r²SCAN", "program": "dft", "energy_above_hull_meV_per_atom": 48, "magnetic_order": "none"}, "notes_on_the_results": {"notes": ["The plasma frequency is 2.55 eV in the ab plane and 1.65 along c, with a root mean square of 2.29. On their own k-mesh, these sums have 0.21 states per eV and atom at the Fermi level.", "The resistivity times λ is 29.8 × 10⁻¹⁶ Ω m² in the ab plane and 81.7 along c, with a harmonic mean of 37.8."]}, "run_times": {"this_property": ["r²SCAN single point with band energies, 7 runs (16 atoms, 196 k-points): from 6 s (bands at 40 k-points) to 70 s (bands at 320 k-points) on 16 vCPUs, summing to 4.1 min.", "BoltzTraP2, band interpolation and Boltzmann transport, 4 runs (16 atoms, 11 bands): from 2 s (98 irreducible k-points) to 4 s (546 irreducible k-points) on 4 vCPUs (AMD EPYC), summing to 12 s.", "Together these used 66 vCPU-minutes."]}}